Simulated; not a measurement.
{"formula": "K2ScPuS4", "space_group": "P2/m", "property": "relaxed structure and formation energy", "method": {"name": "r²SCAN+rVV10", "program": "dft", "known_error": "On compounds of Pa to Cm in our tests, with or without rVV10, it missed over 50 measured formation enthalpies by 0.07 to 0.08 eV per atom and 147 volumes by 2.2% on average."}, "notes": ["A learned potential took the relaxation's first steps, and DFT finished it. No distortion of lower symmetry was looked for, except any that an order of spins or orbitals brings, so the crystal may be unstable against one.", "The values with spin–orbit coupling rest on a further run, with no atom moved and the spins started along c. All the others leave it out. With Pa to Cm we haven't tested the coupling's effect on the formation energy against measurement, and it can differ much between functionals and between programs.", "The hull is built from a list of measured and predicted phases of these elements, in the same method. Most of those were relaxed by a learned potential and then loosely by DFT, which in a few left the potential's cell as it was.", "In our tests the cohesive energies of 22 transition metals missed by 0.4 eV per atom on average, and a compound carries its elements' errors in proportion.", "In our tests the cohesive energies of Th to Cm missed by up to 1 eV per atom.", "The density takes Pu's mass number as 244.", "A label such as K1 counts that element's sites, in the structure's order.", "The formation energy is relative to bcc K, hcp Sc (ferromagnetic in r²SCAN+rVV10, unlike the real metal; the moments lower that metal by about 40 meV per Sc atom), distorted δ-Pu (not its usual form, antiferromagnetic in r²SCAN+rVV10, unlike the real metal) and orthorhombic S₈.", "Our list of phases has no other structure of this formula, so none was compared.", "A partly filled 5f shell has several states in r²SCAN, and a calculation can end in one that is up to 0.1 eV per atom above the lowest, with another gap and another ranking of the magnetic orders.", "The moments on plutonium are the spins alone, without the orbital moment, which opposes the spin and is usually as large or larger. The real moments on plutonium, and their order, may be quite different, or they may vanish. With five 5f electrons plutonium's real moment is about 1 μB at most, and with six it is zero, so a larger spin here doesn't mean a larger real moment.", "Plutonium has no stable isotope, so this crystal is radioactive.", "With spin–orbit coupling a gap in r²SCAN+rVV10 is usually too narrow, so it needn't be nearer the real one than the gap without.", "r²SCAN+rVV10 can choose the wrong magnetic order, or give one to a crystal that really has none."], "values": {"formation_energy_eV_per_atom": -1.994, "energy_above_hull_meV_per_atom": 20, "cohesive_energy_eV_per_atom": 4.75, "band_gap_eV": 0.86, "gap_is_direct": false, "least_direct_gap_eV": 0.92, "density_g_per_cm3": 4.15, "volume_Å3_per_atom": 24.77, "magnetic_order": "antiferromagnetic", "kind_of_order_is_decided_in_this_method": true, "net_moment_μB_per_formula_unit": 0.0, "formation_energy_with_spin_orbit_eV_per_atom": -1.987, "band_gap_with_spin_orbit_eV": 0.74, "dimensions_of_bonding": 3, "is_polar": false, "nearest_neighbours_Å": {"Sc–S": 2.62, "Pu–S": 2.78, "K–S": 3.1}, "neighbours": {"K1": "6 S at 3.10 Å [KS₆ octahedron, angles 75 to 105°]", "K2": "6 S (4 at 3.22 and 2 at 3.24 Å) [KS₆ octahedron, angles 76 to 104°]", "Sc": "6 S (2 at 2.62 and 4 at 2.66 Å) [ScS₆ octahedron, angles 84 to 96°]", "Pu": "6 S (4 at 2.78 and 2 at 2.79 Å) [PuS₆ octahedron, angles 83 to 97°]", "S1": "2 Sc at 2.66 Å, 1 Pu at 2.79 Å and 3 K (1 at 3.10 and 2 at 3.22 Å)", "S2": "1 Sc at 2.62 Å, 2 Pu at 2.78 Å and 3 K (2 at 3.10 and 1 at 3.24 Å)"}, "shortest_distances_of_other_pairs_Å": {"K–K": 3.96, "Sc–Sc": 3.96, "Pu–Pu": 3.96, "Sc–Pu": 3.99}, "lowest_mixture_of_other_formulas": [{"formula": "KPuS2", "space_group": "R-3m", "share_of_atoms": 0.5, "formation_energy_eV_per_atom": -1.972, "structure_is_by_analogy": true}, {"formula": "KScS2", "space_group": "R-3m", "share_of_atoms": 0.5, "formation_energy_eV_per_atom": -2.056}], "energy_above_that_mixture_meV_per_atom": 20}, "structure": {"cell": {"a": 6.922, "b": 3.962, "c": 7.574, "beta": 107.42}, "sites": [["K", "1a", 0, 0, 0], ["K", "1e", 0.5, 0.5, 0], ["Sc", "1f", 0, 0.5, 0.5], ["Pu", "1g", 0.5, 0, 0.5], ["S", "2m", 0.2175, 0, 0.6964], ["S", "2n", 0.2478, 0.5, 0.2972]], "relaxed_in": "r²SCAN+rVV10", "before_relaxation": {"source": "a calculated one from the Alexandria database", "space_group": "P2/m", "cell": {"a": 6.897, "b": 3.989, "c": 7.664, "beta": 107.46}, "sites": [["K", "1a", 0, 0, 0], ["K", "1e", 0.5, 0.5, 0], ["Sc", "1f", 0, 0.5, 0.5], ["Pu", "1g", 0.5, 0, 0.5], ["S", "2m", 0.2189, 0, 0.6944], ["S", "2n", 0.2543, 0.5, 0.3022]]}}, "notes_on_the_results": {"notes": ["Through its 6 S, Sc shares edges with 2 Sc and 4 Pu. Through its 6 S, Pu shares edges with 4 Sc and 2 Pu. That count leaves out K.", "Its gap is called direct or indirect in the zone of the magnetic cell, which is twice as large as the crystal's primitive cell and folds its bands. r²SCAN puts the filled 5f levels of plutonium too high and the empty ones too low, so the real gap may be much wider than r²SCAN's."]}, "run_times": {"relaxation_and_ground_state": ["The learned potential PET-OMat, first guess at the structure, which DFT may not use (8 atoms): 10 s on 4 vCPUs (Intel Xeon).", "r²SCAN+rVV10 single point, 4 runs (8 atoms, spin-polarised): from 61 s (100 k-points, light settings) to 88 s (96 k-points, light settings) on 4 vCPUs (Intel Xeon), summing to 5.2 min.", "r²SCAN+rVV10 single point, 11 runs (spin-polarised): from 17 s (8 atoms, 210 k-points) to 76 s (16 atoms, 105 k-points) on 16 vCPUs, summing to 6.3 min.", "r²SCAN+rVV10 relaxation, 2 runs (spin-polarised): 65 s (16 atoms, 48 k-points, 5 steps) and 94 s (8 atoms, 100 k-points, 6 steps) on 16 vCPUs.", "r²SCAN+rVV10 single point with band energies, 3 runs (16 atoms, spin-polarised): from 45 s (48 k-points, bands at 13 k-points) to 3.5 min (105 k-points, bands at 109 k-points) on 16 vCPUs (Intel Xeon), summing to 7.0 min.", "r²SCAN+rVV10+SOC single point with band energies, 2 runs (16 atoms, 48 k-points): 2.9 min (bands at 13 k-points) and 12 min (with a search for the band edges over many further k-points) on 16 vCPUs.", "Together these used 8.7 vCPU-hours."]}}